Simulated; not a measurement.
{"formula": "Na6RaO4", "space_group": "P4_2/nmc", "property": "electric field gradients and quadrupole couplings", "method": {"name": "r²SCAN", "program": "dft", "known_error": "In our tests on 74 crystals, 83 quadrupole couplings of various elements lay typically 10% from the measured ones, and within 25% four times in five, though small ones can be far off."}, "notes": ["The gradients are for atoms at rest. Vzz is the tensor's principal value of largest size. A coupling is the size of eQVzz/h, for the isotope's tabulated quadrupole moment Q (Stone, IAEA, INDC(NDS)-0833, 2021). A site's number counts its element's sites in the structure's order.", "We haven't compared a gradient at Ra with measurement, so the known error doesn't cover it.", "The values leave out spin–orbit coupling.", "The remaining notes are on the crystal's structure and ground state.", "Nearly all the compounds of Ra from which the hull is built are copies of like elements' compounds, so a missing competing phase is likelier than usual.", "The gap in r²SCAN is typically 20 to 30% too narrow, by our tests."], "values": {"sites": {"Na1": {"Vzz_1e21_V_per_m2": -0.38, "asymmetry": 0.31, "Vzz_axis": "along c", "isotope": "23Na", "quadrupole_coupling_size_MHz": 0.957, "highest_NQR_line_MHz": 0.486}, "Na2": {"Vzz_1e21_V_per_m2": -2.49, "asymmetry": 0.2, "Vzz_axis": "at 23° to its shortest bond (to O)", "isotope": "23Na", "quadrupole_coupling_size_MHz": 6.25, "highest_NQR_line_MHz": 3.15}, "Ra": {"Vzz_1e21_V_per_m2": 8.6, "asymmetry": 0.0}, "O": {"Vzz_1e21_V_per_m2": -2.94, "asymmetry": 0.5, "isotope": "17O", "quadrupole_coupling_size_MHz": 1.82, "highest_NQR_line_MHz": 0.522}}}, "structure": {"origin_choice": 2, "cell": {"a": 8.109, "c": 5.656}, "sites": [["Na", "4d", 0.25, 0.25, 0.2417], ["Na", "8f", 0.537, 0.463, 0.25], ["Ra", "2a", 0.75, 0.25, 0.75], ["O", "8g", 0.25, 0.0216, 0.4922]], "relaxed_in": "r²SCAN", "starting_structure": "a guess, made by putting other elements into another crystal's structure, with its cell estimated from like compounds, by learned potentials and a fit to DFT's volumes"}, "ground_state": {"method": "r²SCAN", "program": "dft", "energy_above_hull_meV_per_atom": 44, "magnetic_order": "none"}, "run_times": {"this_property": ["r²SCAN single point with electric field gradients (22 atoms, 175 k-points): 36 s on 4 vCPUs (Intel Xeon)."]}}